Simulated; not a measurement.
{"formula": "N2H4·H2O", "space_group": "P3_121", "property": "effective masses", "method": {"name": "r²SCAN+rVV10 without spin–orbit coupling or phonons, as the bare bands' conductivity masses, averaged over each edge's carriers at 300 K", "program": "The DFT code and BoltzTraP2 26.3.1"}, "notes": ["A carrier's mass is the harmonic mean over directions.", "The distance to the next band is the least at one k-point, among the states within 0.1 eV of the edge.", "The remaining notes are on the crystal's structure and ground state.", "In a crystal of molecules, the gap in r²SCAN+rVV10 was typically 35 to 45% narrower than by G₀W₀ in our tests."], "caution": "Some of these results are doubtful; see the notes after them.", "structure": {"cell": {"a": 4.775, "c": 10.586}, "sites": [["O", "3a", 0.272, 0, "1/3"], ["N", "6c", 0.1661, 0.4116, 0.188], ["H", "6c", 0.075, 0.8525, 0.384], ["H", "6c", 0.1556, 0.6907, 0.777], ["H", "6c", 0.2196, 0.6273, 0.2289]], "relaxed_in": "r²SCAN+rVV10", "starting_structure": "a calculated one from the Materials Cloud three-dimensional crystals database, as copied in the data set Massive Atomic Diversity"}, "values": {"electron_mass_mₑ": 1.2, "electron_masses_by_direction_mₑ": {"in the ab plane": 1.6, "along c": 0.76}, "electron_density_of_states_mass_mₑ": 1.2, "effective_density_of_conduction_states_at_300_K_per_cm3": 3.4e+19, "conduction_bottom_at": "Γ", "distance_to_the_next_conduction_band_eV": 0.87, "hole_mass_mₑ": 8.5, "hole_masses_by_direction_mₑ": {"in the ab plane": 6.3, "along c": 28}, "hole_density_of_states_mass_mₑ": 14, "effective_density_of_valence_states_at_300_K_per_cm3": 1.3e+21, "valence_top_at": "L", "distance_to_the_next_valence_band_eV": 0.11}, "ground_state": {"method": "r²SCAN+rVV10", "program": "dft", "energy_above_hull_meV_per_atom": 141, "magnetic_order": "none"}, "notes_on_the_results": {"on_the_method": {"known_error": "We have no test on crystals of molecules or on bands as narrow as its holes', whose masses depend strongly on the functional, and whose real carriers often hop as small polarons."}}, "run_times": {"this_property": ["r²SCAN+rVV10 single point with band energies, 5 runs (27 atoms, 75 k-points): from 7 s (bands at 31 k-points) to 14 s (bands at 320 k-points) on 16 vCPUs, summing to 50 s.", "r²SCAN+rVV10 single point with band energies, 2 runs (27 atoms, 75 k-points): 9 s (bands at 1 k-point) and 10 s (bands at 3 k-points) on 4 vCPUs (AMD EPYC).", "BoltzTraP2, band interpolation and Boltzmann transport (27 atoms, 5 bands, 312 irreducible k-points): 14 s on 4 vCPUs (Intel Xeon).", "Together these used 16 vCPU-minutes."]}}